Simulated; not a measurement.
{"formula": "La2MoO6", "space_group": "I-42m", "property": "Seebeck coefficient against doping and temperature", "of": {"carriers": "holes"}, "method": {"name": "Boltzmann equation at a constant relaxation time, on r²SCAN's bands with spin–orbit coupling", "program": "The DFT code and BoltzTraP2 26.3.1", "known_error": "In our only tests with gaps over 1 eV in r²SCAN, on three oxides and TiCoSb, whose gaps reach 2.2 eV, it fell short of all 14 measured coefficients, typically by a third. Our checks add no k-points between the lines that a note describes, so a value can occasionally be off by several times what they show, above all where many bands cross near an edge, as in a supercell."}, "notes": ["Each mass is that of one parabolic band with as many holes and the same conductivity or Seebeck coefficient.", "While one sign of carrier conducts, the coefficient depends on how the relaxation time changes with energy, and not on its length. The second set of values has scattering in proportion to the density of states, which in doped crystals missed measurements by more, nearly always falling short, and sometimes had the wrong sign.", "Doping only moves the Fermi level in the static crystal's bands, which is crude at 10²¹ per cm³. Phonon drag and polarons are left out, and whether the crystal can be so doped or so heated isn't calculated.", "The remaining notes are on the crystal's structure and ground state.", "A real form can lie above another if it is made at high pressure or temperature. DFT can also misrank two forms, as r²SCAN puts rutile above anatase, and hcp Co above bcc.", "In a wide-gap oxide of Ti, V, Nb, Ta, Mo or W, the gap in r²SCAN is typically 0 to 15% below the measured edge of absorption, by our tests."], "caution": "Some of these results are doubtful; see the notes after them.", "values": {"net_doping_per_cm3": [1e+18, 1e+19, 1e+20, 1e+21], "seebeck_coefficient_microvolt_per_K": {"300 K": [762, 563, 365, 171], "600 K": [815, 617, 418, 219], "900 K": [840, 642, 444, 244]}, "seebeck_coefficient_with_scattering_by_density_of_states_microvolt_per_K": {"300 K": [737, 538, 341, 150], "600 K": [802, 604, 406, 209], "900 K": [836, 637, 439, 241]}, "seebeck_coefficient_by_axis_microvolt_per_K": {"a": {"300 K": [762, 564, 366, 171], "600 K": [815, 617, 418, 219], "900 K": [840, 641, 443, 243]}, "c": {"300 K": [708, 509, 313, 141], "600 K": [820, 622, 424, 238], "900 K": [928, 730, 532, 344]}}, "conductivity_over_relaxation_time_1e18_per_ohm_m_s": {"300 K": [0.011, 0.11, 1.1, 10], "600 K": [0.0089, 0.089, 0.88, 8.5], "900 K": [0.0074, 0.074, 0.73, 7.1]}, "conductivity_over_relaxation_time_by_axis_1e18_per_ohm_m_s": {"a": {"300 K": [0.016, 0.16, 1.6, 15], "600 K": [0.013, 0.13, 1.3, 13], "900 K": [0.011, 0.11, 1.1, 10]}, "c": {"300 K": [0.00035, 0.0035, 0.033, 0.25], "600 K": [0.00023, 0.0023, 0.023, 0.21], "900 K": [0.00023, 0.0023, 0.023, 0.23]}}, "fermi_level_below_the_valence_band_top_eV": {"300 K": [-0.17, -0.11, -0.05, 0.02], "600 K": [-0.39, -0.27, -0.15, -0.02], "900 K": [-0.62, -0.45, -0.27, -0.08]}, "conductivity_mass_in_electron_masses": {"300 K": [2.6, 2.6, 2.6, 2.7], "600 K": [3.2, 3.2, 3.2, 3.3], "900 K": [3.8, 3.8, 3.8, 4.0]}, "seebeck_mass_in_electron_masses": {"300 K": [8.0, 8.0, 7.9, 7.4], "600 K": [6.0, 6.0, 6.0, 5.7], "900 K": [4.9, 4.9, 4.9, 4.6]}, "highest_power_factor_over_relaxation_time_1e10_W_per_m_K2_s": {"300 K": 30, "600 K": 41, "900 K": 42}, "doping_at_that_power_factor_per_cm3": {"300 K": 1e+21, "600 K": 1e+21, "900 K": 1e+21}, "seebeck_coefficient_at_that_power_factor_microvolt_per_K": {"300 K": 171, "600 K": 219, "900 K": 244}, "gap_of_these_bands_eV": 3.97}, "structure": {"cell": {"a": 4.289, "c": 16.211}, "sites": [["La", "4e", 0, 0, 0.3202], ["Mo", "2a", 0, 0, 0], ["O", "4d", 0, 0.5, 0.25], ["O", "8i", 0.231, 0.231, 0.0662]], "relaxed_in": "r²SCAN", "starting_structure": "a calculated one from the Materials Project"}, "ground_state": {"method": "r²SCAN", "program": "dft", "energy_above_hull_meV_per_atom": 84, "magnetic_order": "none"}, "notes_on_the_results": {"notes": ["The bands have a gap of 3.97 eV, against a gap of 3.97 eV without spin–orbit coupling. r²SCAN puts empty f bands too low and filled ones too high, so these results would be unreliable if the narrow f bands of La lay near a band edge, which this calculation doesn't tell.", "Within 0.3 eV of their top, the valence bands have maxima at a point near k = (0.28, 0.28, 0) (4 valleys), at the zone-boundary point k = (0, 0, 1) (one valley, 0.10 eV lower) and at the zone-boundary point k = (0.5, 0.5, 0.5) (one valley, with one spin, 0.20 eV lower). Here k is in the reciprocal axes of the conventional cell. Valleys with a barrier of under 15 meV between them count as one. Where the coupling parts the spins, a valley that is named for a point may lie beside it. Where two bands cross, the interpolation can make the crossing look like a valley.", "The sums count the calculated bands' states within 1.2 eV of the band edges, with BoltzTraP2's limit on the Fermi function's argument (fd._FD_XMAX) set to 60. For the second set, our script finds the mean squared velocity at each energy in bins of 0.005 meV, on up to eight randomly shifted k-meshes.", "BoltzTraP2 interpolated the bands from 314 k-points that symmetry leaves distinct, and misses further points near the edges by about 1 meV. The crystal's lattice planes lie up to 8.1 Å apart, so each k-point near a band edge was put on a line of 12 across the zone, at right angles to those planes. As a check, the sums were repeated with lines of half as many, and with a Fourier series that is smoother from one line to the next, each time with other random shifts. That changes the given tables of Seebeck coefficients and conductivities by 2% or less, with a coefficient's size taken as at least 86 μV/K and at most 500.", "The values without an axis are for grains of all orientations side by side. It can conduct under 5% as well along c as it does at best, so the coefficient there is of little use.", "The highest power factor is sought among the dopings of 10¹⁷ to 10²¹ per cm³ that give the coefficient the carriers' own sign, and leave the Fermi level within 0.5 eV of the gap. At 300, 600 and 900 K it is still rising at one of those limits.", "The remaining notes are on the crystal's structure and ground state.", "The crystal lies 84 meV per atom above another structure of this formula, one from the Materials Project in space group I4_1/acd."]}, "run_times": {"this_property": ["r²SCAN+SOC single point with band energies, 2 runs (9 atoms, 64 k-points): 11 s (bands at 30 k-points) and 22 s (bands at 155 k-points) on 16 vCPUs (AMD EPYC).", "r²SCAN+SOC single point with band energies (9 atoms, 64 k-points, bands at 175 k-points): 4.9 min on 4 vCPUs (Intel Xeon).", "BoltzTraP2, band interpolation and Boltzmann transport, 3 runs (9 atoms, 24 bands): from 45 s (314 irreducible k-points) to 52 s (161 irreducible k-points) on 4 vCPUs (Intel Xeon), summing to 2.4 min.", "BoltzTraP2, band interpolation and search for valleys (9 atoms, 24 bands, 145 irreducible k-points): 3 s on 4 vCPUs (Intel Xeon).", "Together these used 38 vCPU-minutes."]}}